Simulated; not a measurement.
{"series": "CH2CH2CH2C* → CHCH2CH2C* + H*, on the clean faces of conductors", "what_changes": "the face", "about": "These values are gathered from the members' own records, and the series may have further members that aren't given here. A pair of members is compared in the methods that have both. The methods disagree on it if two put it in opposite orders, each by more than any stated margin, and it's otherwise too close to tell if one is within that margin. Signs are counted likewise. A percentage is null where the mean size is within the margin. Agreement between methods doesn't show that they're right.", "quantities": [{"quantity": "the reaction's energy, in eV", "methods_and_checks": ["Plane-wave PAW DFT. rev-vdW-DF2 made the structures and vibrations, from starts that learned potentials proposed, and r²SCAN+rVV10, optB88-vdW and RPBE are single points on those structures. optB88-vdW is close kin to rev-vdW-DF2, so their agreement shows little, and RPBE has no dispersion, so it binds large fragments too weakly. A star marks what is adsorbed. Each fragment is alone in its cell on a clean face, where a film that grows is crowded and rough. Energies are electronic, with no zero-point energy unless they say so. Against 9 binding energies of H, O and small molecules on Ru, Rh and Ir, derived from measurements, the mean absolute error was 0.33 eV (29% of the mean size) in rev-vdW-DF2, 0.49 (43%) in r²SCAN+rVV10, 0.33 (29%) in optB88-vdW and 0.29 (25%) in RPBE. In rev-vdW-DF2, all of them were too strong. RPBE's error is mostly that of NH₃ and two alkanes, which it binds too weakly or not at all. In rev-vdW-DF2, 7 differences between them of over 0.2 eV (0.61 on average) were 25% off, and 100% had the right sign. So rev-vdW-DF2 missed our pass mark (0.2 eV and 25%, with differences under 50% off and 85% right in sign). Trends between faces are barely tested. No measured case had a halogen, a precursor or a large ligand, or was on Mo or a compound."], "members": [{"member": "Ir(111)", "rev-vdW-DF2": 0.05, "r²SCAN+rVV10": -0.03, "optB88-vdW": 0.14, "RPBE": 0.15}, {"member": "Ir(211)", "rev-vdW-DF2": -0.41, "r²SCAN+rVV10": -0.47, "optB88-vdW": -0.38, "RPBE": -0.18}, {"member": "Ru(0001)", "rev-vdW-DF2": -0.23, "r²SCAN+rVV10": -0.24, "optB88-vdW": -0.12, "RPBE": -0.16}], "agreement": {"margin": 0.05, "all methods but RPBE": {"on_each_member's_sign": {"agree": 2, "disagree": 0, "too_close_to_tell": 1}, "on_each_pair's_order": {"agree": 3, "disagree": 0}}, "all methods": {"on_each_member's_sign": {"agree": 2, "disagree": 0, "too_close_to_tell": 1}, "on_each_pair's_order": {"agree": 2, "disagree": 0, "too_close_to_tell": 1}}, "r²SCAN+rVV10 against rev-vdW-DF2": {"on_each_member's_sign": {"agree": 2, "disagree": 0, "too_close_to_tell": 1}, "on_each_pair's_order": {"agree": 3, "disagree": 0}, "mean_difference": -0.05, "mean_absolute_difference_as_percent_of_the_mean_size": 21.7, "mean_absolute_difference_in_changes_between_members_as_percent_of_their_mean_size": 15.2}, "optB88-vdW against rev-vdW-DF2": {"on_each_member's_sign": {"agree": 2, "disagree": 0, "too_close_to_tell": 1}, "on_each_pair's_order": {"agree": 3, "disagree": 0}, "mean_difference": 0.0767, "mean_absolute_difference_as_percent_of_the_mean_size": 33.3, "mean_absolute_difference_in_changes_between_members_as_percent_of_their_mean_size": 17.4}, "RPBE against rev-vdW-DF2": {"on_each_member's_sign": {"agree": 2, "disagree": 0, "too_close_to_tell": 1}, "on_each_pair's_order": {"agree": 2, "disagree": 0, "too_close_to_tell": 1}, "mean_difference": 0.133, "mean_absolute_difference_as_percent_of_the_mean_size": 58.0, "mean_absolute_difference_in_changes_between_members_as_percent_of_their_mean_size": 34.8}}}, {"quantity": "the barrier, as the rise from the reactants to the highest of them, the top and the products, in eV", "methods_and_checks": ["Plane-wave PAW DFT. rev-vdW-DF2 made the structures and vibrations, from starts that learned potentials proposed, and r²SCAN+rVV10, optB88-vdW and RPBE are single points on those structures. optB88-vdW is close kin to rev-vdW-DF2, so their agreement shows little, and RPBE has no dispersion, so it binds large fragments too weakly. A star marks what is adsorbed. Each fragment is alone in its cell on a clean face, where a film that grows is crowded and rough. Energies are electronic, with no zero-point energy unless they say so. Against 15 barriers of small molecules on Ru, Rh, Ir and NiAl, derived from measurements (three are those of functionals that match molecular beams, one of them RPBE), the mean absolute error was 0.41 eV (46% of the mean size) in rev-vdW-DF2, 0.50 (55%) in r²SCAN+rVV10, 0.35 (39%) in optB88-vdW and 0.16 (18%) in RPBE. On average rev-vdW-DF2 put the 7 from the gas 0.56 eV (77%) too low, the 5 splittings on the surface 0.29 eV (31%) too low and the 3 recombinations 0.28 eV (22%) too high. In rev-vdW-DF2, 29 differences between them of over 0.2 eV (0.87 on average) were 58% off, and 86% had the right sign. So rev-vdW-DF2 missed our pass mark (0.2 eV and 25%, with differences under 50% off and 85% right in sign). RPBE met it. Trends between faces are barely tested. No measured case had a halogen, a precursor or a large ligand, or was on Mo or a silicide."], "members": [{"member": "Ir(111)", "rev-vdW-DF2": 0.49, "r²SCAN+rVV10": 0.42, "optB88-vdW": 0.61, "RPBE": 0.62}, {"member": "Ir(211)", "rev-vdW-DF2": 0.24, "r²SCAN+rVV10": 0.22, "optB88-vdW": 0.28, "RPBE": 0.46}, {"member": "Ru(0001)", "rev-vdW-DF2": 0.36, "r²SCAN+rVV10": 0.37, "optB88-vdW": 0.46, "RPBE": 0.44}], "agreement": {"margin": 0.05, "all methods but RPBE": {"on_each_member's_sign": {"agree": 3, "disagree": 0}, "on_each_pair's_order": {"agree": 2, "disagree": 0, "too_close_to_tell": 1}}, "all methods": {"on_each_member's_sign": {"agree": 3, "disagree": 0}, "on_each_pair's_order": {"agree": 1, "disagree": 0, "too_close_to_tell": 2}}, "r²SCAN+rVV10 against rev-vdW-DF2": {"on_each_member's_sign": {"agree": 3, "disagree": 0}, "on_each_pair's_order": {"agree": 2, "disagree": 0, "too_close_to_tell": 1}, "mean_difference": -0.0267, "mean_absolute_difference_as_percent_of_the_mean_size": 9.2, "mean_absolute_difference_in_changes_between_members_as_percent_of_their_mean_size": 32.0}, "optB88-vdW against rev-vdW-DF2": {"on_each_member's_sign": {"agree": 3, "disagree": 0}, "on_each_pair's_order": {"agree": 3, "disagree": 0}, "mean_difference": 0.0867, "mean_absolute_difference_as_percent_of_the_mean_size": 23.9, "mean_absolute_difference_in_changes_between_members_as_percent_of_their_mean_size": 32.0}, "RPBE against rev-vdW-DF2": {"on_each_member's_sign": {"agree": 3, "disagree": 0}, "on_each_pair's_order": {"agree": 2, "disagree": 0, "too_close_to_tell": 1}, "mean_difference": 0.143, "mean_absolute_difference_as_percent_of_the_mean_size": 39.4, "mean_absolute_difference_in_changes_between_members_as_percent_of_their_mean_size": 56.0}}}]}